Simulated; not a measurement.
{"material": "amorphous Ca₀.₆Sc₀.₄O₁.₂ on GaN", "family": "amorphous insulators on GaN and silicon carbide", "design": {"channel": "GaN", "host": "Ca", "guest": "Sc", "share": 0.4, "nitrogen": 0}, "what": "one periodic stack of amorphous Ca₀.₆Sc₀.₄O₁.₂ and GaN(0001), with two interfaces", "formula": "Ca30Ga120Sc20H18N120O69", "method": "Quenched from the melt with the learned potential PET-MAD, and partly relaxed in r²SCAN with the channel's inner planes held. The barriers use this stack's line-up, HSE06 edges for the channel, and dielectric-dependent PBE0 edges for the vibrating glass. The channel is two mirrored halves, whose backs are capped with hydrogen and face each other across a gap.", "check_against_measurements": {"summary": "Barriers for holes were compared with 18 photoemission values from three groups, mostly of simple oxides on GaN. A change of insulator within one group's values was 0.63 eV off, against 1.03 eV for predicting no change, but among the metal oxides alone it was hardly better than predicting no change. Barriers for electrons failed the same check (1.6 eV off, no better than no change), and oxynitrides, the interface's own dipole and the other properties are unchecked.", "properties": {"barrier for holes": {"bar": "missed, with an error in a change of 0.63 eV, where 0.5 was allowed and predicting no change gives 1.03", "least_change_taken_as_resolved": "0.65 eV"}}, "failed": {"barrier for electrons": "an error in a change of 1.63 eV, against a bar of 0.50 and 1.60 for predicting no change"}}, "known_limit": "Against 12 measured cases on GaN and SiC, ten of this method's conduction edges were within about 0.8 eV, as often high as low. MgO's was about 3 eV too low, and that of an oxide of Al and Ti 1.5 eV too high. So a change in the barrier for electrons between insulators was no better than predicting none.", "caveats": ["By our own rule, a cell is partly crystallised if its cations' strongest Bragg peak is over half a perfect crystal's. Glassy ones have 0.15 to 0.4 of it, and some lie between.", "The hybrid's gaps of these glasses can miss those of real films by about 2 eV either way. Silica's is 9.9 eV against a measured 8.9 (Afanas'ev and Stesmans, 2000), and MgO's barriers on GaN are 2.3 eV for holes and 0.1 for electrons, against a measured 1.2 and 2.8 (Supardan and colleagues, 2019)."], "quench_ps": 13.8, "partly_crystallised": false, "strongest_bragg_peak_of_the_cations": 0.373, "barriers_ev": {"electrons": 1.147, "holes": 1.218}, "r2scan_gap_at_one_k_point_ev": 2.365, "largest_force_left_ev_angstrom": 0.079, "structure_from_learned_potential": {"lattice_angstrom": [[9.567, 5.524, 0.0], [-9.567, 5.524, 0.0], [0.0, 0.0, 56.128]], "sites_fractional": [["Ga", 0.0005, 0.5029, 0.5013], ["Ga", 0.172, 0.8336, 0.4992], ["Ga", 0.001, 0.0049, 0.4991], ["Ga", 0.1703, 0.3349, 0.5011], ["Ga", 0.3336, 0.6653, 0.5015], ["Ga", 0.3335, 0.167, 0.5001], ["Ga", 0.5018, 0.5011, 0.5027], ["Ga", 0.6691, 0.8364, 0.5], ["Ga", 0.5023, 0.0004, 0.4997], ["Ga", 0.663, 0.3297, 0.5006], ["Ga", 0.8313, 0.6658, 0.4924], ["Ga", 0.8338, 0.1679, 0.4996], ["N", 0.167, 0.6654, 0.4885], ["N", 0.3357, 0.0016, 0.4881], ["N", 0.1684, 0.1681, 0.4882], ["N", 0.3367, 0.5008, 0.4892], ["N", 0.5, 0.8324, 0.4888], ["N", 0.5, 0.3347, 0.4891], ["N", 0.6649, 0.667, 0.4882], ["N", 0.8349, 0.0024, 0.4877], ["N", 0.6676, 0.1676, 0.4881], ["N", 0.831, 0.4976, 0.4884], ["N", 0.0014, 0.8343, 0.4887], ["N", 0.0023, 0.3365, 0.4894], ["Ga", 0.1672, 0.6659, 0.4539], ["Ga", 0.3344, 0.001, 0.4536], ["Ga", 0.1677, 0.1679, 0.4537], ["Ga", 0.3338, 0.5001, 0.4545], ["Ga", 0.4992, 0.8329, 0.454], ["Ga", 0.4999, 0.3339, 0.4543], ["Ga", 0.6632, 0.6662, 0.453], ["Ga", 0.8332, 0.0005, 0.4534], ["Ga", 0.6667, 0.1665, 0.4536], ["Ga", 0.8332, 0.4969, 0.453], ["Ga", 0.0025, 0.8357, 0.4529], ["Ga", 0.0009, 0.3337, 0.4543], ["N", 0.0, 0.5, 0.4422], ["N", 0.1667, 0.8333, 0.4422], ["N", 0.0, 0.0, 0.4422], ["N", 0.1667, 0.3333, 0.4422], ["N", 0.3333, 0.6667, 0.4422], ["N", 0.3333, 0.1667, 0.4422], ["N", 0.5, 0.5, 0.4422], ["N", 0.6667, 0.8333, 0.4422], ["N", 0.5, 0.0, 0.4422], ["N", 0.6667, 0.3333, 0.4422], ["N", 0.8333, 0.6667, 0.4422], ["N", 0.8333, 0.1667, 0.4422], ["Ga", 0.0, 0.5, 0.4073], ["Ga", 0.1667, 0.8333, 0.4073], ["Ga", 0.0, 0.0, 0.4073], ["Ga", 0.1667, 0.3333, 0.4073], ["Ga", 0.3333, 0.6667, 0.4073], ["Ga", 0.3333, 0.1667, 0.4073], ["Ga", 0.5, 0.5, 0.4073], ["Ga", 0.6667, 0.8333, 0.4073], ["Ga", 0.5, 0.0, 0.4073], ["Ga", 0.6667, 0.3333, 0.4073], ["Ga", 0.8333, 0.6667, 0.4073], ["Ga", 0.8333, 0.1667, 0.4073], ["N", 0.1667, 0.6667, 0.3959], ["N", 0.3333, 1.0, 0.3959], ["N", 0.1667, 0.1667, 0.3959], ["N", 0.3333, 0.5, 0.3959], ["N", 0.5, 0.8333, 0.3959], ["N", 0.5, 0.3333, 0.3959], ["N", 0.6667, 0.6667, 0.3959], ["N", 0.8333, 1.0, 0.3959], ["N", 0.6667, 0.1667, 0.3959], ["N", 0.8333, 0.5, 0.3959], ["N", 0.0, 0.8333, 0.3959], ["N", 1.0, 0.3333, 0.3959], ["Ga", 0.1667, 0.6667, 0.3611], ["Ga", 0.3333, 1.0, 0.3611], ["Ga", 0.1667, 0.1667, 0.3611], ["Ga", 0.3333, 0.5, 0.3611], ["Ga", 0.5, 0.8333, 0.3611], ["Ga", 0.5, 0.3333, 0.3611], ["Ga", 0.6667, 0.6667, 0.3611], ["Ga", 0.8333, 1.0, 0.3611], ["Ga", 0.6667, 0.1667, 0.3611], ["Ga", 0.8333, 0.5, 0.3611], ["Ga", 0.0, 0.8333, 0.3611], ["Ga", 1.0, 0.3333, 0.3611], ["N", 0.0, 0.5, 0.3497], ["N", 0.1667, 0.8333, 0.3497], ["N", 0.0, 0.0, 0.3497], ["N", 0.1667, 0.3333, 0.3497], ["N", 0.3333, 0.6667, 0.3497], ["N", 0.3333, 0.1667, 0.3497], ["N", 0.5, 0.5, 0.3497], ["N", 0.6667, 0.8333, 0.3497], ["N", 0.5, 0.0, 0.3497], ["N", 0.6667, 0.3333, 0.3497], ["N", 0.8333, 0.6667, 0.3497], ["N", 0.8333, 0.1667, 0.3497], ["Ga", 0.0, 0.5, 0.3148], ["Ga", 0.1667, 0.8333, 0.3148], ["Ga", 0.0, 0.0, 0.3148], ["Ga", 0.1667, 0.3333, 0.3148], ["Ga", 0.3333, 0.6667, 0.3148], ["Ga", 0.3333, 0.1667, 0.3148], ["Ga", 0.5, 0.5, 0.3148], ["Ga", 0.6667, 0.8333, 0.3148], ["Ga", 0.5, 0.0, 0.3148], ["Ga", 0.6667, 0.3333, 0.3148], ["Ga", 0.8333, 0.6667, 0.3148], ["Ga", 0.8333, 0.1667, 0.3148], ["N", 0.1667, 0.6667, 0.3034], ["N", 0.3333, 1.0, 0.3034], ["N", 0.1667, 0.1667, 0.3034], ["N", 0.3333, 0.5, 0.3034], ["N", 0.5, 0.8333, 0.3034], ["N", 0.5, 0.3333, 0.3034], ["N", 0.6667, 0.6667, 0.3034], ["N", 0.8333, 1.0, 0.3034], ["N", 0.6667, 0.1667, 0.3034], ["N", 0.8333, 0.5, 0.3034], ["N", 0.0, 0.8333, 0.3034], ["N", 1.0, 0.3333, 0.3034], ["H", 0.3333, 1.0, 0.2852], ["H", 0.1667, 0.1667, 0.2852], ["H", 0.3333, 0.5, 0.2852], ["H", 0.5, 0.8333, 0.2852], ["H", 0.6667, 0.6667, 0.2852], ["H", 0.6667, 0.1667, 0.2852], ["H", 0.8333, 0.5, 0.2852], ["H", 0.0, 0.8333, 0.2852], ["H", 1.0, 0.3333, 0.2852], ["Ga", 0.9987, 0.4966, 0.9992], ["Ga", 0.1657, 0.8313, 0.0003], ["Ga", 0.0007, 0.9977, 0.0008], ["Ga", 0.1664, 0.3325, 0.9999], ["Ga", 0.3347, 0.6645, 0.0], ["Ga", 0.3335, 0.1649, 0.0009], ["Ga", 0.5008, 0.4997, 0.0001], ["Ga", 0.6657, 0.8292, 0.9997], ["Ga", 0.5013, 0.9988, 0.0004], ["Ga", 0.6667, 0.3313, 0.0006], ["Ga", 0.8319, 0.6649, 0.0002], ["Ga", 0.8333, 0.168, 0.9992], ["N", 0.1665, 0.6638, 0.011], ["N", 0.3334, 0.998, 0.0116], ["N", 0.1666, 0.1662, 0.0117], ["N", 0.3334, 0.4974, 0.0115], ["N", 0.5006, 0.8316, 0.0115], ["N", 0.5002, 0.3329, 0.0116], ["N", 0.6662, 0.6646, 0.0117], ["N", 0.8324, 0.999, 0.0107], ["N", 0.667, 0.1657, 0.0118], ["N", 0.8332, 0.499, 0.0113], ["N", 0.9984, 0.8303, 0.0119], ["N", 0.0005, 0.3319, 0.0113], ["Ga", 0.1666, 0.666, 0.0459], ["Ga", 0.3335, 0.9996, 0.0463], ["Ga", 0.1667, 0.167, 0.0463], ["Ga", 0.3334, 0.4996, 0.0462], ["Ga", 0.5002, 0.833, 0.0462], ["Ga", 0.5003, 0.3336, 0.0463], ["Ga", 0.6667, 0.6665, 0.0463], ["Ga", 0.833, 0.0001, 0.0458], ["Ga", 0.667, 0.1666, 0.0463], ["Ga", 0.8337, 0.5001, 0.0461], ["Ga", 0.9998, 0.8328, 0.0464], ["Ga", 0.0001, 0.3332, 0.046], ["N", 0.0, 0.5, 0.0577], ["N", 0.1667, 0.8333, 0.0577], ["N", 0.0, 0.0, 0.0577], ["N", 0.1667, 0.3333, 0.0577], ["N", 0.3333, 0.6667, 0.0577], ["N", 0.3333, 0.1667, 0.0577], ["N", 0.5, 0.5, 0.0577], ["N", 0.6667, 0.8333, 0.0577], ["N", 0.5, 0.0, 0.0577], ["N", 0.6667, 0.3333, 0.0577], ["N", 0.8333, 0.6667, 0.0577], ["N", 0.8333, 0.1667, 0.0577], ["Ga", 0.0, 0.5, 0.0925], ["Ga", 0.1667, 0.8333, 0.0925], ["Ga", 0.0, 0.0, 0.0925], ["Ga", 0.1667, 0.3333, 0.0925], ["Ga", 0.3333, 0.6667, 0.0925], ["Ga", 0.3333, 0.1667, 0.0925], ["Ga", 0.5, 0.5, 0.0925], ["Ga", 0.6667, 0.8333, 0.0925], ["Ga", 0.5, 0.0, 0.0925], ["Ga", 0.6667, 0.3333, 0.0925], ["Ga", 0.8333, 0.6667, 0.0925], ["Ga", 0.8333, 0.1667, 0.0925], ["N", 0.1667, 0.6667, 0.1039], ["N", 0.3333, 1.0, 0.1039], ["N", 0.1667, 0.1667, 0.1039], ["N", 0.3333, 0.5, 0.1039], ["N", 0.5, 0.8333, 0.1039], ["N", 0.5, 0.3333, 0.1039], ["N", 0.6667, 0.6667, 0.1039], ["N", 0.8333, 1.0, 0.1039], ["N", 0.6667, 0.1667, 0.1039], ["N", 0.8333, 0.5, 0.1039], ["N", 0.0, 0.8333, 0.1039], ["N", 1.0, 0.3333, 0.1039], ["Ga", 0.1667, 0.6667, 0.1388], ["Ga", 0.3333, 1.0, 0.1388], ["Ga", 0.1667, 0.1667, 0.1388], ["Ga", 0.3333, 0.5, 0.1388], ["Ga", 0.5, 0.8333, 0.1388], ["Ga", 0.5, 0.3333, 0.1388], ["Ga", 0.6667, 0.6667, 0.1388], ["Ga", 0.8333, 1.0, 0.1388], ["Ga", 0.6667, 0.1667, 0.1388], ["Ga", 0.8333, 0.5, 0.1388], ["Ga", 0.0, 0.8333, 0.1388], ["Ga", 1.0, 0.3333, 0.1388], ["N", 0.0, 0.5, 0.1502], ["N", 0.1667, 0.8333, 0.1502], ["N", 0.0, 0.0, 0.1502], ["N", 0.1667, 0.3333, 0.1502], ["N", 0.3333, 0.6667, 0.1502], ["N", 0.3333, 0.1667, 0.1502], ["N", 0.5, 0.5, 0.1502], ["N", 0.6667, 0.8333, 0.1502], ["N", 0.5, 0.0, 0.1502], ["N", 0.6667, 0.3333, 0.1502], ["N", 0.8333, 0.6667, 0.1502], ["N", 0.8333, 0.1667, 0.1502], ["Ga", 0.0, 0.5, 0.1851], ["Ga", 0.1667, 0.8333, 0.1851], ["Ga", 0.0, 0.0, 0.1851], ["Ga", 0.1667, 0.3333, 0.1851], ["Ga", 0.3333, 0.6667, 0.1851], ["Ga", 0.3333, 0.1667, 0.1851], ["Ga", 0.5, 0.5, 0.1851], ["Ga", 0.6667, 0.8333, 0.1851], ["Ga", 0.5, 0.0, 0.1851], ["Ga", 0.6667, 0.3333, 0.1851], ["Ga", 0.8333, 0.6667, 0.1851], ["Ga", 0.8333, 0.1667, 0.1851], ["N", 0.1667, 0.6667, 0.1965], ["N", 0.3333, 1.0, 0.1965], ["N", 0.1667, 0.1667, 0.1965], ["N", 0.3333, 0.5, 0.1965], ["N", 0.5, 0.8333, 0.1965], ["N", 0.5, 0.3333, 0.1965], ["N", 0.6667, 0.6667, 0.1965], ["N", 0.8333, 1.0, 0.1965], ["N", 0.6667, 0.1667, 0.1965], ["N", 0.8333, 0.5, 0.1965], ["N", 0.0, 0.8333, 0.1965], ["N", 1.0, 0.3333, 0.1965], ["H", 0.3333, 1.0, 0.2147], ["H", 0.1667, 0.1667, 0.2147], ["H", 0.3333, 0.5, 0.2147], ["H", 0.5, 0.8333, 0.2147], ["H", 0.6667, 0.6667, 0.2147], ["H", 0.6667, 0.1667, 0.2147], ["H", 0.8333, 0.5, 0.2147], ["H", 0.0, 0.8333, 0.2147], ["H", 1.0, 0.3333, 0.2147], ["O", 0.6951, 0.0233, 0.5754], ["Ca", 0.8622, 0.2167, 0.658], ["Ca", 0.3608, 0.0023, 0.7779], ["O", 0.1747, 0.3259, 0.5337], ["O", 0.3533, 0.9788, 0.7402], ["O", 0.1695, 0.515, 0.585], ["O", 0.0248, 0.8914, 0.6639], ["O", 0.835, 0.8472, 0.5751], ["O", 0.9845, 0.6616, 0.9292], ["O", 0.4959, 0.1404, 0.5774], ["O", 0.8158, 0.3215, 0.576], ["Ca", 0.7938, 0.9649, 0.6066], ["O", 0.1652, 0.0805, 0.8792], ["Sc", 0.3448, 0.9765, 0.6024], ["O", 0.4301, 0.7941, 0.7005], ["O", 0.0199, 0.1452, 0.9238], ["O", 0.8064, 0.3323, 0.9253], ["O", 0.6305, 0.4655, 0.5898], ["O", 0.1529, 0.7465, 0.6966], ["Sc", 0.3383, 0.4971, 0.9463], ["Ca", 0.9906, 0.8245, 0.5505], ["O", 0.9886, 0.3388, 0.6268], ["O", 0.1585, 0.8313, 0.9677], ["O", 0.3162, 0.098, 0.6277], ["Ca", 0.1673, 0.6599, 0.946], ["Sc", 0.16, 0.4497, 0.6465], ["O", 0.3294, 0.6611, 0.5339], ["Sc", 0.5032, 0.3338, 0.9489], ["O", 0.698, 0.2582, 0.6432], ["Ca", 0.4848, 0.5296, 0.6579], ["O", 0.9986, 0.0416, 0.6234], ["O", 0.7232, 0.6532, 0.6683], ["O", 0.1732, 0.3327, 0.9664], ["Ca", 0.5151, 0.8273, 0.5549], ["O", 0.4921, 0.9891, 0.6256], ["O", 0.1769, 0.8403, 0.5318], ["Ca", 0.1627, 0.6693, 0.5567], ["Sc", 0.6691, 0.1632, 0.9457], ["O", 0.5097, 0.9977, 0.9676], ["O", 0.6599, 0.3172, 0.5333], ["O", 0.9724, 0.596, 0.6496], ["Sc", 0.1646, 0.1597, 0.5542], ["O", 0.3356, 0.6473, 0.6522], ["O", 0.3549, 0.8193, 0.9248], ["Ca", 0.3479, 0.7055, 0.6064], ["O", 0.2056, 0.5073, 0.9233], ["O", 0.6567, 0.0017, 0.929], ["O", 0.5209, 0.5079, 0.5349], ["O", 0.8294, 0.1758, 0.9665], ["Sc", 0.4899, 0.1533, 0.6493], ["O", 0.1626, 0.0064, 0.926], ["Ca", 0.3466, 0.5046, 0.5576], ["Sc", 0.3335, 0.1826, 0.9021], ["Sc", 0.6685, 0.1627, 0.5529], ["Sc", 0.5094, 0.8367, 0.9467], ["O", 0.6892, 0.8468, 0.5319], ["O", 0.7471, 0.9677, 0.653], ["Sc", 0.0155, 0.9984, 0.9042], ["Ca", 0.2327, 0.6017, 0.6934], ["O", 0.3362, 0.1712, 0.9679], ["O", 0.828, 0.666, 0.9667], ["Ca", 0.7423, 0.4929, 0.6406], ["Sc", 0.8331, 0.8438, 0.6522], ["Ca", 0.1096, 0.2712, 0.6029], ["Sc", 0.8359, 0.4983, 0.9465], ["Sc", 0.3425, 0.9076, 0.7081], ["O", 0.2699, 0.3628, 0.6352], ["O", 0.9836, 0.5128, 0.5335], ["O", 0.2997, 0.3047, 0.5776], ["O", 0.0869, 0.3748, 0.6772], ["O", 0.5048, 0.6636, 0.9272], ["O", 0.1891, 0.79, 0.6152], ["O", 0.4664, 0.2564, 0.8761], ["O", 0.18, 0.9907, 0.5735], ["O", 0.0015, 0.0076, 0.5319], ["Ca", 0.3621, 0.6714, 0.9013], ["O", 0.3326, 0.0727, 0.8113], ["Ca", 0.516, 0.8795, 0.6631], ["Sc", 0.3352, 0.9944, 0.5512], ["O", 0.0133, 0.9979, 0.9679], ["Ca", 0.9347, 0.6814, 0.6835], ["Ca", 0.0208, 0.8621, 0.6038], ["O", 0.5089, 0.677, 0.5864], ["Ca", 0.0012, 0.3411, 0.5541], ["O", 0.965, 0.6674, 0.5789], ["Ca", 0.1606, 0.1214, 0.6503], ["Ca", 0.3155, 0.137, 0.8461], ["Ca", 0.0056, 0.5408, 0.6075], ["Ca", 0.0015, 0.3316, 0.9388], ["O", 0.8535, 0.8352, 0.9245], ["O", 0.4958, 0.1858, 0.9247], ["O", 0.9866, 0.4876, 0.9666], ["Ca", 0.4944, 0.3281, 0.5564], ["O", 0.8247, 0.1613, 0.5326], ["Sc", 0.6793, 0.6644, 0.5892], ["O", 0.5132, 0.3534, 0.649], ["Sc", 0.6731, 0.6668, 0.9427], ["Sc", 0.9988, 0.8201, 0.9474], ["Sc", 0.836, 0.0005, 0.5519], ["Ca", 0.6815, 0.1804, 0.6048], ["Ca", 0.4187, 0.3207, 0.6107], ["O", 0.6619, 0.328, 0.9674], ["O", 0.3251, 0.1551, 0.5332], ["Ca", 0.1839, 0.8157, 0.6539], ["O", 0.6609, 0.4918, 0.9281], ["O", 0.5052, 0.0068, 0.5328], ["Ca", 0.66, 0.3477, 0.8991], ["O", 0.5057, 0.5007, 0.9666], ["O", 0.3496, 0.8524, 0.575], ["O", 0.4081, 0.013, 0.6754], ["O", 0.3458, 0.6589, 0.9673], ["O", 0.3354, 0.3172, 0.9279], ["Ca", 0.8333, 0.999, 0.9476], ["Sc", 0.1691, 0.165, 0.9496], ["Ca", 0.8065, 0.4892, 0.5584], ["O", 0.9974, 0.1503, 0.5717], ["O", 0.7694, 0.7415, 0.6207], ["O", 0.6618, 0.813, 0.9667], ["Ca", 0.3366, 0.9892, 0.9452]]}, "structure_after_r2scan": {"lattice_angstrom": [[9.567, 5.524, 0.0], [-9.567, 5.524, 0.0], [0.0, 0.0, 56.128]], "sites_fractional": [["Ga", 0.9993, 0.503, 0.5013], ["Ga", 0.171, 0.8335, 0.4993], ["Ga", 0.0003, 0.0052, 0.4992], ["Ga", 0.1694, 0.3347, 0.5013], ["Ga", 0.3323, 0.6651, 0.5014], ["Ga", 0.3324, 0.1673, 0.5003], ["Ga", 0.5013, 0.5014, 0.5028], ["Ga", 0.6679, 0.8362, 0.4998], ["Ga", 0.501, 0.0004, 0.4995], ["Ga", 0.6621, 0.33, 0.5006], ["Ga", 0.8306, 0.6656, 0.4925], ["Ga", 0.8331, 0.168, 0.4994], ["N", 0.1661, 0.6656, 0.4885], ["N", 0.3346, 0.0021, 0.4882], ["N", 0.1677, 0.1684, 0.4883], ["N", 0.3357, 0.5005, 0.4893], ["N", 0.4988, 0.8325, 0.4887], ["N", 0.499, 0.3346, 0.4891], ["N", 0.6642, 0.667, 0.4882], ["N", 0.8342, 0.0025, 0.4877], ["N", 0.6667, 0.1677, 0.4881], ["N", 0.8303, 0.4974, 0.4883], ["N", 0.0007, 0.8346, 0.4888], ["N", 0.0019, 0.3367, 0.4894], ["Ga", 0.1671, 0.666, 0.454], ["Ga", 0.3343, 0.0012, 0.4537], ["Ga", 0.1677, 0.1681, 0.4538], ["Ga", 0.3336, 0.5, 0.4546], ["Ga", 0.499, 0.8329, 0.4541], ["Ga", 0.4996, 0.3339, 0.4544], ["Ga", 0.663, 0.6662, 0.4531], ["Ga", 0.8332, 0.0006, 0.4535], ["Ga", 0.6665, 0.1665, 0.4537], ["Ga", 0.8331, 0.4968, 0.4531], ["Ga", 0.0024, 0.8358, 0.453], ["Ga", 0.0011, 0.3339, 0.4544], ["N", 0.0, 0.5, 0.4422], ["N", 0.1667, 0.8333, 0.4422], ["N", 0.0, 0.0, 0.4422], ["N", 0.1667, 0.3333, 0.4422], ["N", 0.3333, 0.6667, 0.4422], ["N", 0.3333, 0.1667, 0.4422], ["N", 0.5, 0.5, 0.4422], ["N", 0.6667, 0.8333, 0.4422], ["N", 0.5, 0.0, 0.4422], ["N", 0.6667, 0.3333, 0.4422], ["N", 0.8333, 0.6667, 0.4422], ["N", 0.8333, 0.1667, 0.4422], ["Ga", 0.0, 0.5, 0.4073], ["Ga", 0.1667, 0.8333, 0.4073], ["Ga", 0.0, 0.0, 0.4073], ["Ga", 0.1667, 0.3333, 0.4073], ["Ga", 0.3333, 0.6667, 0.4073], ["Ga", 0.3333, 0.1667, 0.4073], ["Ga", 0.5, 0.5, 0.4073], ["Ga", 0.6667, 0.8333, 0.4073], ["Ga", 0.5, 0.0, 0.4073], ["Ga", 0.6667, 0.3333, 0.4073], ["Ga", 0.8333, 0.6667, 0.4073], ["Ga", 0.8333, 0.1667, 0.4073], ["N", 0.1667, 0.6667, 0.3959], ["N", 0.3333, 1.0, 0.3959], ["N", 0.1667, 0.1667, 0.3959], ["N", 0.3333, 0.5, 0.3959], ["N", 0.5, 0.8333, 0.3959], ["N", 0.5, 0.3333, 0.3959], ["N", 0.6667, 0.6667, 0.3959], ["N", 0.8333, 1.0, 0.3959], ["N", 0.6667, 0.1667, 0.3959], ["N", 0.8333, 0.5, 0.3959], ["N", 0.0, 0.8333, 0.3959], ["N", 1.0, 0.3333, 0.3959], ["Ga", 0.1667, 0.6667, 0.3611], ["Ga", 0.3333, 1.0, 0.3611], ["Ga", 0.1667, 0.1667, 0.3611], ["Ga", 0.3333, 0.5, 0.3611], ["Ga", 0.5, 0.8333, 0.3611], ["Ga", 0.5, 0.3333, 0.3611], ["Ga", 0.6667, 0.6667, 0.3611], ["Ga", 0.8333, 1.0, 0.3611], ["Ga", 0.6667, 0.1667, 0.3611], ["Ga", 0.8333, 0.5, 0.3611], ["Ga", 0.0, 0.8333, 0.3611], ["Ga", 1.0, 0.3333, 0.3611], ["N", 0.0, 0.5, 0.3497], ["N", 0.1667, 0.8333, 0.3497], ["N", 0.0, 0.0, 0.3497], ["N", 0.1667, 0.3333, 0.3497], ["N", 0.3333, 0.6667, 0.3497], ["N", 0.3333, 0.1667, 0.3497], ["N", 0.5, 0.5, 0.3497], ["N", 0.6667, 0.8333, 0.3497], ["N", 0.5, 0.0, 0.3497], ["N", 0.6667, 0.3333, 0.3497], ["N", 0.8333, 0.6667, 0.3497], ["N", 0.8333, 0.1667, 0.3497], ["Ga", 0.0, 0.5, 0.3148], ["Ga", 0.1667, 0.8333, 0.3148], ["Ga", 0.0, 0.0, 0.3148], ["Ga", 0.1667, 0.3333, 0.3148], ["Ga", 0.3333, 0.6667, 0.3148], ["Ga", 0.3333, 0.1667, 0.3148], ["Ga", 0.5, 0.5, 0.3148], ["Ga", 0.6667, 0.8333, 0.3148], ["Ga", 0.5, 0.0, 0.3148], ["Ga", 0.6667, 0.3333, 0.3148], ["Ga", 0.8333, 0.6667, 0.3148], ["Ga", 0.8333, 0.1667, 0.3148], ["N", 0.1667, 0.6667, 0.3034], ["N", 0.3333, 1.0, 0.3034], ["N", 0.1667, 0.1667, 0.3034], ["N", 0.3333, 0.5, 0.3034], ["N", 0.5, 0.8333, 0.3034], ["N", 0.5, 0.3333, 0.3034], ["N", 0.6667, 0.6667, 0.3034], ["N", 0.8333, 1.0, 0.3034], ["N", 0.6667, 0.1667, 0.3034], ["N", 0.8333, 0.5, 0.3034], ["N", 0.0, 0.8333, 0.3034], ["N", 1.0, 0.3333, 0.3034], ["H", 0.3333, 1.0, 0.2852], ["H", 0.1667, 0.1667, 0.2852], ["H", 0.3333, 0.5, 0.2852], ["H", 0.5, 0.8333, 0.2852], ["H", 0.6667, 0.6667, 0.2852], ["H", 0.6667, 0.1667, 0.2852], ["H", 0.8333, 0.5, 0.2852], ["H", 0.0, 0.8333, 0.2852], ["H", 1.0, 0.3333, 0.2852], ["Ga", 0.9986, 0.4975, 0.9993], ["Ga", 0.1661, 0.8327, 0.0004], ["Ga", 0.0011, 0.9988, 0.0009], ["Ga", 0.1668, 0.3339, 0.0], ["Ga", 0.3351, 0.6657, 0.0001], ["Ga", 0.3339, 0.1661, 0.0009], ["Ga", 0.5013, 0.5011, 1.0], ["Ga", 0.6657, 0.83, 0.9996], ["Ga", 0.5015, 0.9998, 0.0004], ["Ga", 0.6669, 0.3323, 0.0005], ["Ga", 0.8321, 0.6659, 0.0001], ["Ga", 0.8335, 0.1693, 0.9993], ["N", 0.1668, 0.6649, 0.011], ["N", 0.334, 0.9993, 0.0115], ["N", 0.1672, 0.1674, 0.0116], ["N", 0.3342, 0.4988, 0.0114], ["N", 0.5012, 0.8328, 0.0114], ["N", 0.5007, 0.3343, 0.0115], ["N", 0.6667, 0.6657, 0.0116], ["N", 0.8326, 1.0, 0.0106], ["N", 0.6672, 0.1668, 0.0117], ["N", 0.8334, 0.5001, 0.0113], ["N", 0.9988, 0.8312, 0.0118], ["N", 0.0007, 0.333, 0.0113], ["Ga", 0.1666, 0.6661, 0.0459], ["Ga", 0.3335, 0.9998, 0.0463], ["Ga", 0.1668, 0.1672, 0.0463], ["Ga", 0.3335, 0.4998, 0.0461], ["Ga", 0.5003, 0.8333, 0.0461], ["Ga", 0.5004, 0.3339, 0.0462], ["Ga", 0.6667, 0.6666, 0.0462], ["Ga", 0.8329, 0.0002, 0.0458], ["Ga", 0.6669, 0.1667, 0.0462], ["Ga", 0.8336, 0.5002, 0.0461], ["Ga", 0.9997, 0.8328, 0.0464], ["Ga", 0.0001, 0.3333, 0.046], ["N", 0.0, 0.5, 0.0577], ["N", 0.1667, 0.8333, 0.0577], ["N", 0.0, 0.0, 0.0577], ["N", 0.1667, 0.3333, 0.0577], ["N", 0.3333, 0.6667, 0.0577], ["N", 0.3333, 0.1667, 0.0577], ["N", 0.5, 0.5, 0.0577], ["N", 0.6667, 0.8333, 0.0577], ["N", 0.5, 0.0, 0.0577], ["N", 0.6667, 0.3333, 0.0577], ["N", 0.8333, 0.6667, 0.0577], ["N", 0.8333, 0.1667, 0.0577], ["Ga", 0.0, 0.5, 0.0925], ["Ga", 0.1667, 0.8333, 0.0925], ["Ga", 0.0, 0.0, 0.0925], ["Ga", 0.1667, 0.3333, 0.0925], ["Ga", 0.3333, 0.6667, 0.0925], ["Ga", 0.3333, 0.1667, 0.0925], ["Ga", 0.5, 0.5, 0.0925], ["Ga", 0.6667, 0.8333, 0.0925], ["Ga", 0.5, 0.0, 0.0925], ["Ga", 0.6667, 0.3333, 0.0925], ["Ga", 0.8333, 0.6667, 0.0925], ["Ga", 0.8333, 0.1667, 0.0925], ["N", 0.1667, 0.6667, 0.1039], ["N", 0.3333, 1.0, 0.1039], ["N", 0.1667, 0.1667, 0.1039], ["N", 0.3333, 0.5, 0.1039], ["N", 0.5, 0.8333, 0.1039], ["N", 0.5, 0.3333, 0.1039], ["N", 0.6667, 0.6667, 0.1039], ["N", 0.8333, 1.0, 0.1039], ["N", 0.6667, 0.1667, 0.1039], ["N", 0.8333, 0.5, 0.1039], ["N", 0.0, 0.8333, 0.1039], ["N", 1.0, 0.3333, 0.1039], ["Ga", 0.1667, 0.6667, 0.1388], ["Ga", 0.3333, 1.0, 0.1388], ["Ga", 0.1667, 0.1667, 0.1388], ["Ga", 0.3333, 0.5, 0.1388], ["Ga", 0.5, 0.8333, 0.1388], ["Ga", 0.5, 0.3333, 0.1388], ["Ga", 0.6667, 0.6667, 0.1388], ["Ga", 0.8333, 1.0, 0.1388], ["Ga", 0.6667, 0.1667, 0.1388], ["Ga", 0.8333, 0.5, 0.1388], ["Ga", 0.0, 0.8333, 0.1388], ["Ga", 1.0, 0.3333, 0.1388], ["N", 0.0, 0.5, 0.1502], ["N", 0.1667, 0.8333, 0.1502], ["N", 0.0, 0.0, 0.1502], ["N", 0.1667, 0.3333, 0.1502], ["N", 0.3333, 0.6667, 0.1502], ["N", 0.3333, 0.1667, 0.1502], ["N", 0.5, 0.5, 0.1502], ["N", 0.6667, 0.8333, 0.1502], ["N", 0.5, 0.0, 0.1502], ["N", 0.6667, 0.3333, 0.1502], ["N", 0.8333, 0.6667, 0.1502], ["N", 0.8333, 0.1667, 0.1502], ["Ga", 0.0, 0.5, 0.1851], ["Ga", 0.1667, 0.8333, 0.1851], ["Ga", 0.0, 0.0, 0.1851], ["Ga", 0.1667, 0.3333, 0.1851], ["Ga", 0.3333, 0.6667, 0.1851], ["Ga", 0.3333, 0.1667, 0.1851], ["Ga", 0.5, 0.5, 0.1851], ["Ga", 0.6667, 0.8333, 0.1851], ["Ga", 0.5, 0.0, 0.1851], ["Ga", 0.6667, 0.3333, 0.1851], ["Ga", 0.8333, 0.6667, 0.1851], ["Ga", 0.8333, 0.1667, 0.1851], ["N", 0.1667, 0.6667, 0.1965], ["N", 0.3333, 1.0, 0.1965], ["N", 0.1667, 0.1667, 0.1965], ["N", 0.3333, 0.5, 0.1965], ["N", 0.5, 0.8333, 0.1965], ["N", 0.5, 0.3333, 0.1965], ["N", 0.6667, 0.6667, 0.1965], ["N", 0.8333, 1.0, 0.1965], ["N", 0.6667, 0.1667, 0.1965], ["N", 0.8333, 0.5, 0.1965], ["N", 0.0, 0.8333, 0.1965], ["N", 1.0, 0.3333, 0.1965], ["H", 0.3333, 1.0, 0.2147], ["H", 0.1667, 0.1667, 0.2147], ["H", 0.3333, 0.5, 0.2147], ["H", 0.5, 0.8333, 0.2147], ["H", 0.6667, 0.6667, 0.2147], ["H", 0.6667, 0.1667, 0.2147], ["H", 0.8333, 0.5, 0.2147], ["H", 0.0, 0.8333, 0.2147], ["H", 1.0, 0.3333, 0.2147], ["O", 0.6905, 0.0231, 0.5746], ["Ca", 0.8586, 0.2311, 0.6574], ["Ca", 0.3311, 0.0504, 0.7747], ["O", 0.1714, 0.3256, 0.534], ["O", 0.3387, 0.9931, 0.7387], ["O", 0.1674, 0.5174, 0.5849], ["O", 0.019, 0.9034, 0.6646], ["O", 0.8332, 0.8491, 0.5746], ["O", 0.9851, 0.6634, 0.9293], ["O", 0.4914, 0.1411, 0.5768], ["O", 0.8101, 0.3192, 0.5756], ["Ca", 0.7981, 0.9749, 0.6049], ["O", 0.1628, 0.0876, 0.8795], ["Sc", 0.3364, 0.9806, 0.6021], ["O", 0.4217, 0.8046, 0.7001], ["O", 0.0193, 0.1475, 0.9243], ["O", 0.8053, 0.3333, 0.9252], ["O", 0.6288, 0.4705, 0.5906], ["O", 0.1451, 0.7549, 0.6955], ["Sc", 0.3377, 0.4987, 0.9463], ["Ca", 0.99, 0.8264, 0.5506], ["O", 0.993, 0.3524, 0.6272], ["O", 0.1596, 0.8337, 0.9677], ["O", 0.3145, 0.1075, 0.6272], ["Ca", 0.1666, 0.6611, 0.9464], ["Sc", 0.1633, 0.4565, 0.6471], ["O", 0.3263, 0.6613, 0.5337], ["Sc", 0.5031, 0.3358, 0.949], ["O", 0.6936, 0.2677, 0.6416], ["Ca", 0.4836, 0.5384, 0.6596], ["O", 0.9941, 0.0431, 0.624], ["O", 0.7169, 0.6692, 0.6681], ["O", 0.1734, 0.3348, 0.9666], ["Ca", 0.5113, 0.8291, 0.5547], ["O", 0.4837, 0.9922, 0.6253], ["O", 0.1748, 0.8413, 0.5318], ["Ca", 0.1601, 0.6702, 0.5567], ["Sc", 0.6685, 0.1642, 0.9457], ["O", 0.5087, 0.9988, 0.9675], ["O", 0.6574, 0.3193, 0.5332], ["O", 0.9616, 0.6105, 0.6491], ["Sc", 0.1618, 0.1602, 0.5548], ["O", 0.3344, 0.6538, 0.6522], ["O", 0.3531, 0.8206, 0.925], ["Ca", 0.3492, 0.7154, 0.6064], ["O", 0.2035, 0.5085, 0.9236], ["O", 0.657, 0.0029, 0.929], ["O", 0.5192, 0.5086, 0.5349], ["O", 0.8288, 0.1772, 0.9666], ["Sc", 0.4865, 0.1624, 0.6489], ["O", 0.1627, 0.0097, 0.926], ["Ca", 0.3438, 0.5062, 0.5576], ["Sc", 0.3313, 0.1869, 0.9024], ["Sc", 0.6667, 0.1638, 0.5524], ["Sc", 0.5083, 0.8375, 0.9467], ["O", 0.685, 0.8469, 0.5317], ["O", 0.7439, 0.9829, 0.6524], ["Sc", 0.0143, 0.001, 0.9046], ["Ca", 0.2261, 0.6109, 0.6939], ["O", 0.3367, 0.173, 0.9679], ["O", 0.8276, 0.6672, 0.9666], ["Ca", 0.7363, 0.5064, 0.6392], ["Sc", 0.8311, 0.8603, 0.6513], ["Ca", 0.1094, 0.2816, 0.6029], ["Sc", 0.8357, 0.4998, 0.9465], ["Sc", 0.3326, 0.9171, 0.7072], ["O", 0.2665, 0.3652, 0.6356], ["O", 0.9811, 0.5132, 0.5334], ["O", 0.2973, 0.3073, 0.5779], ["O", 0.086, 0.386, 0.6779], ["O", 0.5028, 0.6651, 0.9269], ["O", 0.1831, 0.7941, 0.6152], ["O", 0.4635, 0.2623, 0.8763], ["O", 0.1769, 0.9918, 0.5737], ["O", 0.9999, 0.0092, 0.5319], ["Ca", 0.3549, 0.6722, 0.9013], ["O", 0.3168, 0.0951, 0.8106], ["Ca", 0.5112, 0.8885, 0.6627], ["Sc", 0.3336, 0.996, 0.5511], ["O", 0.0131, 0.9994, 0.9681], ["Ca", 0.9263, 0.6952, 0.6834], ["Ca", 0.0137, 0.8624, 0.6036], ["O", 0.5039, 0.6792, 0.5859], ["Ca", 0.9979, 0.3417, 0.5542], ["O", 0.9622, 0.6686, 0.5787], ["Ca", 0.1583, 0.1283, 0.6504], ["Ca", 0.309, 0.1476, 0.8465], ["Ca", 0.0064, 0.5501, 0.6081], ["Ca", 0.0005, 0.3329, 0.9388], ["O", 0.8547, 0.838, 0.9247], ["O", 0.4942, 0.1877, 0.9246], ["O", 0.9858, 0.4887, 0.9668], ["Ca", 0.4919, 0.3294, 0.5567], ["O", 0.8238, 0.1625, 0.5323], ["Sc", 0.6753, 0.6692, 0.5888], ["O", 0.5102, 0.3625, 0.6499], ["Sc", 0.6722, 0.6685, 0.9424], ["Sc", 0.9987, 0.8215, 0.9476], ["Sc", 0.8332, 0.0009, 0.5514], ["Ca", 0.6705, 0.1795, 0.6041], ["Ca", 0.4166, 0.3295, 0.6112], ["O", 0.6616, 0.3295, 0.9674], ["O", 0.3226, 0.1572, 0.5334], ["Ca", 0.1762, 0.8241, 0.654], ["O", 0.6615, 0.4928, 0.9281], ["O", 0.5018, 0.007, 0.5325], ["Ca", 0.6577, 0.3479, 0.8992], ["O", 0.5063, 0.5033, 0.9665], ["O", 0.3456, 0.8541, 0.575], ["O", 0.4004, 0.0213, 0.6748], ["O", 0.3459, 0.6608, 0.9674], ["O", 0.3348, 0.3205, 0.9283], ["Ca", 0.8326, 0.0005, 0.9479], ["Sc", 0.1684, 0.1669, 0.95], ["Ca", 0.8037, 0.4894, 0.5587], ["O", 0.9932, 0.1501, 0.5724], ["O", 0.7644, 0.7489, 0.6203], ["O", 0.661, 0.8138, 0.9666], ["Ca", 0.3362, 0.9911, 0.9449]]}, "definitions": "The barrier for holes is the channel's valence edge less the insulator's, and that for electrons is the insulator's conduction edge less the channel's. By our own rule, the glass's valence edge passes over one filled level for every 20 anions, which in oxides usually puts it 0.2 to 0.7 eV under the highest, and with nitrogen can put it further. Its conduction edge passes over up to as many empty levels that are spread over fewer than ten atoms.", "run_times": ["r²SCAN and HSE06 on the channel's crystal (4 atoms): 11 s on 16 vCPUs (Intel Xeon).", "melt, quench and vibrations of the glass with PET-MAD, 6 runs (110 atoms): 2,380 to 2,466 s each on 4 vCPUs (AMD EPYC).", "r²SCAN relaxation of the glass in the DFT code, 6 runs (110 atoms): 155 to 842 s each on 16 vCPUs (Intel Xeon).", "levels of the glass in the DFT code, once with HSE06 and twice with dielectric-dependent PBE0, 6 runs (110 atoms): 459 to 2,198 s each on 16 vCPUs (Intel Xeon).", "melt and quench of the insulator on the channel with PET-MAD, 10 runs (287 atoms): 1,112 to 1,714 s each on 16 vCPUs (AMD EPYC, Intel Xeon).", "r²SCAN relaxation of the stack in the DFT code, 10 runs (377 atoms): 511 to 2,278 s each on 16 vCPUs (Intel Xeon)."]}